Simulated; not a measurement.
{"formula": "LuTi2Ga4", "space_group": "I4/mmm", "property": "plasma frequency and Fermi velocity", "method": {"name": "r²SCAN", "program": "The DFT code and BoltzTraP2 26.3.1", "known_error": "In our tests on 28 metals, its plasma frequencies missed the measured ones by 13% in the median and were mostly too high, most of all in the magnets Fe and FeSn, at 1.7 and 2.6 times the measured."}, "notes": ["BoltzTraP2 interpolated the bands from 96 irreducible k-points. The sums over the Fermi surface are at 300 K, without spin–orbit coupling. The plasma frequency is Drude's, unscreened. All electrons are taken to have one mean free path λ, which isn't calculated. Correlations that make electrons heavier are left out.", "These are the figures of the magnetic order that is given, and can change much with that order.", "The remaining notes are on the crystal's structure and ground state.", "r²SCAN can give a metal moments that are too large, or that the real one lacks, and can choose the wrong order."], "values": {"plasma_frequency_eV": 2.82, "rms_fermi_velocity_1e5_m_per_s": 3.26, "resistivity_times_mean_free_path_1e-16_ohm_m2": 21.3, "lowest_plasma_frequency_eV": 2.73, "highest_plasma_frequency_eV": 2.98, "resistivity_times_mean_free_path_along_best_axis_1e-16_ohm_m2": 20.2, "resistivity_times_mean_free_path_along_worst_axis_1e-16_ohm_m2": 21.9}, "structure": {"cell": {"a": 6.615, "c": 5.518}, "sites": [["Lu", "2a", 0, 0, 0], ["Ti", "4d", 0, 0.5, 0.25], ["Ga", "8h", 0.3042, 0.3042, 0]], "relaxed_in": "r²SCAN", "starting_structure": "a calculated one from the Materials Project"}, "ground_state": {"method": "r²SCAN", "program": "dft", "energy_above_hull_meV_per_atom": 0, "magnetic_order": "antiferromagnetic"}, "notes_on_the_results": {"notes": ["The plasma frequency is 2.73 eV in the ab plane and 2.98 along c, with a root mean square of 2.82. On their own k-mesh, these sums have 0.49 states per eV and atom at the Fermi level.", "The resistivity times λ is 21.9 × 10⁻¹⁶ Ω m² in the ab plane and 20.2 along c, with a harmonic mean of 21.3."]}, "run_times": {"this_property": ["r²SCAN single point with band energies, 3 runs (14 atoms, 360 k-points, spin-polarised): from 20 s (bands at 42 k-points) to 38 s (bands at 320 k-points) on 16 vCPUs (AMD EPYC), summing to 86 s.", "BoltzTraP2, band interpolation and Boltzmann transport, 2 runs (14 atoms, 16 bands): 5 s (42 irreducible k-points) and 7 s (96 irreducible k-points) on 4 vCPUs (AMD EPYC).", "Together these used 24 vCPU-minutes."]}}